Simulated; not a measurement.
{"formula": "BaAuIn", "space_group": "P-6m2", "property": "relaxed structure and formation energy", "method": {"name": "r²SCAN", "program": "dft", "known_error": "On alloys and other crystals with few anions or none in our tests, it missed measured formation enthalpies by 0.05 eV per atom and volumes by 1.5% on average. Its competing phases and elements may have used any of our builds. Put on one zero, their energies agreed within 0.13 meV per atom in nine of ten, but about one magnetic run in fifty ended in another state."}, "notes": ["A learned potential took the relaxation's first steps, and DFT finished it. No distortion of lower symmetry was looked for, except any that an order of spins or orbitals brings, so the crystal may be unstable against one.", "The values with spin–orbit coupling rest on a further run, with no atom moved. All the others leave it out.", "The hull is built from a list of measured and predicted phases of these elements, in the same method. Most of those were relaxed by a learned potential and then loosely by DFT, which in a few left the potential's cell as it was.", "In our tests the cohesive energies of 22 transition metals missed by 0.4 eV per atom on average, and a compound carries its elements' errors in proportion.", "The states at the Fermi level are averaged over about 0.1 eV.", "The formation energy is relative to bcc Ba, fcc Au and tetragonal In."], "structure": {"cell": {"a": 4.894, "c": 4.517}, "sites": [["Ba", "1a", 0, 0, 0], ["Au", "1d", "1/3", "2/3", 0.5], ["In", "1f", "2/3", "1/3", 0.5]], "relaxed_in": "r²SCAN", "before_relaxation": {"source": "a calculated one from the Alexandria database", "space_group": "P-6m2", "cell": {"a": 4.97, "c": 4.463}, "sites": [["Ba", "1a", 0, 0, 0], ["Au", "1d", "1/3", "2/3", 0.5], ["In", "1f", "2/3", "1/3", 0.5]]}}, "values": {"formation_energy_eV_per_atom": -0.694, "energy_above_hull_meV_per_atom": 42, "cohesive_energy_eV_per_atom": 3.31, "band_gap_eV": 0.0, "states_at_fermi_level_per_eV_per_atom": 0.61, "unenhanced_sommerfeld_coefficient_mJ_per_K2_per_mol_of_atoms": 1.43, "density_g_per_cm3": 7.96, "volume_Å3_per_atom": 31.23, "magnetic_order": "none", "formation_energy_with_spin_orbit_eV_per_atom": -0.699, "band_gap_with_spin_orbit_eV": 0.0, "states_at_fermi_level_with_spin_orbit_per_eV_per_atom": 0.61, "dimensions_of_bonding": 3, "is_polar": false, "nearest_neighbours_Å": {"Au–In": 2.83, "Ba–Au": 3.62}, "neighbours": {"Ba": "6 Au at 3.62 Å and 6 In at 3.62 Å", "Au": "3 In at 2.83 Å and 6 Ba at 3.62 Å", "In": "3 Au at 2.83 Å and 6 Ba at 3.62 Å"}, "lowest_mixture_of_other_formulas": [{"formula": "BaAu2", "space_group": "P6/mmm", "share_of_atoms": 0.5, "formation_energy_eV_per_atom": -0.816, "structure_is_from": "the Materials Project"}, {"formula": "BaIn2", "space_group": "Imma", "share_of_atoms": 0.5, "formation_energy_eV_per_atom": -0.655, "structure_is_from": "the Materials Project"}], "energy_above_that_mixture_meV_per_atom": 42}, "notes_on_the_results": {"notes": ["Another structure of this formula, one built by analogy with a form of SrAuIn, in space group Pnma, lies 22 meV per atom below the crystal. That structure has a formation energy of −0.715 eV per atom and 28.9 Å³ per atom, and is listed with 12 atoms in its primitive cell. On its own mesh of k-points, that structure's gap is zero in r²SCAN.", "No lower state came from starting with parallel or opposed spins."]}, "run_times": {"relaxation_and_ground_state": ["The learned potential PET-MAD, first guess at the structure, which DFT may not use (3 atoms): 9 s on 4 vCPUs (AMD EPYC).", "r²SCAN single point, 9 runs: from 6 s (3 atoms, 392 k-points, light settings) to 34 s (6 atoms, 256 k-points, spin-polarised, light settings) on 4 vCPUs, summing to 2.1 min.", "r²SCAN relaxation (3 atoms, 8×8×8 k-mesh, 5 steps): 13 s on 4 vCPUs (Intel Xeon).", "r²SCAN relaxation (3 atoms, 2,940 k-points, 5 steps): 11 s on 16 vCPUs (AMD EPYC).", "r²SCAN single point with band energies (3 atoms, 576 k-points, bands at 210 k-points): 13 s on 4 vCPUs (Intel Xeon).", "r²SCAN single point with density of states (3 atoms, 1,872 k-points): 18 s on 4 vCPUs (Intel Xeon).", "r²SCAN+SOC single point with density of states (3 atoms, 1,872 k-points): 16 s on 16 vCPUs (AMD EPYC).", "Together these used 19 vCPU-minutes."]}}